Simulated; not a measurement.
{"formula": "CuFeIBr3", "space_group": "P1", "property": "magnetic ground state among collinear orders", "method": {"name": "r²SCAN+U+rVV10 (U = 2.5 eV on Fe)", "program": "dft", "known_error": "On oxides and halides with a U in our tests, it told rightly whether a magnet has a net moment or is an antiferromagnet in 158 of 184, missed measured ordered moments by 0.3 μB on average, and gave an order to 10 of 11 that really have none. Its competing phases and elements may have used any of our builds. Put on one zero, their energies agreed within 0.13 meV per atom in nine of ten, but about one magnetic run in fifty ended in another state."}, "notes": ["The moments are spins alone, and a site's is that within a sphere whose radius is about 0.4 of its atom's shortest bond.", "A label such as Br1 counts that element's sites, in the structure's order.", "The values with spin–orbit coupling rest on a further run, with no atom moved and the spins started along c. All the others leave it out.", "r²SCAN binds monovalent Cu in halides too weakly against divalent Cu and the metal, by 0.3 to 0.5 eV for each Cu atom in our tests against measurement. So it makes the real CuCl, CuBr and CuI unstable, and halides with less Cu too stable.", "In our tests on five chlorides and bromides, the gap in r²SCAN with a U was up to 1.5 eV too narrow."], "caution": "Some of these results are doubtful; see the notes after them.", "structure": {"cell": {"a": 5.706, "b": 5.759, "c": 6.714, "alpha": 114, "beta": 114.86, "gamma": 90.42}, "sites": [["Cu", "1a", 0, 0, 0], ["Fe", "1a", 0.7373, 0.2306, 0.488], ["I", "1a", 0.1374, 0.6139, 0.7467], ["Br", "1a", 0.379, 0.362, 0.2443], ["Br", "1a", 0.625, 0.1221, 0.7471], ["Br", "1a", 0.8666, 0.8759, 0.2482]], "relaxed_in": "r²SCAN+U+rVV10 (U = 2.5 eV on Fe)", "starting_structure": "a calculated one from the Open Quantum Materials Database"}, "values": {"magnetic_order": "antiferromagnetic", "kind_of_order_is_decided_in_this_method": true, "net_moment_μB_per_formula_unit": 0.0, "site_moments_μB": {"Fe": [3.8, -3.8], "I": [0.11, -0.11], "Br1": [0.11, -0.11], "Br2": [0.11, -0.11], "Br3": [0.11, -0.11]}, "with_spin_orbit": {"sizes_of_spin_moments_μB": {"Fe": 3.79}}, "without_it_on_the_same_k_points": {"sizes_of_spin_moments_μB": {"Fe": 3.8}}, "list_of_orders": [{"order": "the ground state's order (spins opposed in none of the Fe–Fe pairs at 5.71 Å, none at 5.76 Å and all at 6.71 Å)", "energy_meV_per_magnetic_atom": -11.4}, {"order": "spins opposed in all of the Fe–Fe pairs at 5.71 Å, none at 5.76 Å and none at 6.71 Å", "energy_meV_per_magnetic_atom": -11.3}, {"order": "spins opposed in none of the Fe–Fe pairs at 5.71 Å, all at 5.76 Å and all at 6.71 Å", "energy_meV_per_magnetic_atom": -10.4}, {"order": "spins opposed in none of the Fe–Fe pairs at 5.71 Å, all at 5.76 Å and none at 6.71 Å", "energy_meV_per_magnetic_atom": -10.4}, {"order": "parallel spins", "energy_meV_per_magnetic_atom": 0}]}, "ground_state": {"method": "r²SCAN+U+rVV10", "program": "dft", "energy_above_hull_meV_per_atom": 91}, "notes_on_the_results": {"notes": ["By their coarse meshes of k-points, the list's energies can be several meV off.", "Spins are parallel out to 5.76 Å, and opposed in all of the Fe–Fe pairs at 6.71 Å and in all at 6.74 Å. The spins form alternating (001) layers, 5.4 Å apart.", "This is the lowest state found from nine collinear starts. The list's distances and energies, per Fe, are from rougher runs with fewer k-points, on the structure relaxed from parallel spins. With the full k-points, and relaxed only where that promised a gain, this state lies 11.4 meV per Fe below parallel spins. Relaxing this order promised next to no gain, so its structure is the one to which the parallel start relaxed. The list leaves out further states, from −9.4 up."]}}